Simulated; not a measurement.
{"formula": "Ag5(AsO4)Se", "space_group": "P4/nmm", "property": "large polarons", "method": {"name": "r²SCAN, by Fröhlich's model and Feynman's solution of it, from the band masses, the Born charges and the vibrations at Γ", "program": "dft", "known_error": "In our tests on six simple semiconductors and halides, the electrons' coupling lay within 20% of the value that follows from measurements in five (listed by Devreese, arXiv:cond-mat/0004497) and was half of it in CuCl (whose measured phonon we took from memory), and holes, edges of d or f bands and compounds of Pb, Bi or Po weren't tested."}, "notes": ["Spin–orbit coupling is left out. Where an edge is made of the levels of As or Se, other than s levels, it can change that carrier's mass severalfold, and the other values change with the mass.", "Masses are in electron masses, at the polar phonons' energy from each band edge, and α is the Fröhlich coupling. The model leaves out short-range forces, which can trap a carrier whatever its α.", "The remaining notes are on the crystal's structure and ground state.", "r²SCAN puts Cu's and Ag's filled d levels too high, so such a compound's gap is typically 0.8 to 1.5 eV too narrow, and can close."], "caution": "Some of these results are doubtful; see the notes after them.", "structure": {"origin_choice": 2, "cell": {"a": 7.018, "c": 7.299}, "sites": [["Ag", "2c", 0.25, 0.25, 0.0299], ["Ag", "8j", 0.0346, 0.0346, 0.3056], ["As", "2a", 0.75, 0.25, 0], ["O", "8i", 0.25, 0.5525, 0.8654], ["Se", "2c", 0.25, 0.25, 0.5016]], "relaxed_in": "r²SCAN", "starting_structure": "a guess, made by putting other elements into another crystal's structure, and relaxing or resizing it with learned potentials"}, "values": {"electron_frohlich_coupling": 1.0, "electron_polaron_binding_meV": 22, "electron_polaron_mass_m_e": 0.25, "hole_frohlich_coupling": 2.11, "hole_polaron_binding_meV": 47, "hole_polaron_mass_m_e": 1.2, "mean_longitudinal_polar_phonon_meV": 22}, "ground_state": {"method": "r²SCAN", "program": "dft", "energy_above_hull_meV_per_atom": 0, "magnetic_order": "none"}, "notes_on_the_results": {"notes": ["ε∞ is 6.57 and ε₀ is 14.0, and 1/ε∞ − 1/ε₀, as a mean over directions, is 0.0801. The longitudinal polar modes that screen most lie between 8 and 52 meV. One mean stands for them only roughly.", "Electrons, at Γ: the conductivity mass is 0.21, and α uses ⟨√m⟩² = 0.21. Summed over the polar modes, α is 1.00, and with a mean phonon of 22 meV the length √(ħ/2mω) is 28.9 Å. The polaron is bound by 22.2 meV, and its mass is 0.25.", "Holes, at M: the conductivity mass is 0.74, and α uses ⟨√m⟩² = 0.92, over 2 bands. Summed over the polar modes, α is 2.11, and with a mean phonon of 22 meV the length √(ħ/2mω) is 13.7 Å. The polaron is bound by 47.4 meV, and its mass is 1.2. With the band's anisotropy, the coupling is taken to add to the polaron's mass as α = 2.41 would in a round band. The bands' mixing, which is left out, would make the polaron heavier. By direction and band, the masses run from about 0.31 to 3.8 or more, so one mass stands for them only roughly.", "With so narrow a calculated gap, ε∞ and a light band's mass can be far off, and the polarons' values with them."]}, "run_times": {"this_property": ["r²SCAN DFPT Γ-point phonons, permittivity and Born charges with their ground state (22 atoms, 108 k-points, further k-points of its own for the field's response): 4.9 min on 16 vCPUs (Intel Xeon).", "r²SCAN single point with band energies, 2 runs (22 atoms, 108 k-points, bands at 49 k-points): 19 s each on 16 vCPUs (Intel Xeon).", "Together these used 88 vCPU-minutes."]}}